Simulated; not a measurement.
{"formula": "Fe2TiO4", "space_group": "Imma", "property": "relaxed structure and ground state", "method": {"name": "PBE", "program": "dft", "in_general": "The crystal is relaxed with density functional theory in a plane-wave PAW code, using PBE, a GGA functional, with spin. DFT starts from a learned potential's guess (PET-MAD or PET-OMat) where that lies near the starting structure, and from the starting structure too where the guess goes far. A few collinear magnetic orders are tried wherever a moment survives, and the relaxation keeps the starting symmetry unless such an order lowers it. All this is at 0 K, for perfectly ordered crystals, without zero-point energy, spin–orbit coupling, a Hubbard U or long-range dispersion forces.", "caveats": ["The ground state's runs didn't search the filling of the open d or f shell, so a state of lower energy, perhaps with a gap, may have been missed.", "The real crystal is a cubic inverse spinel, with Ti and Fe mixed on the octahedral sites. This is an ordered model of it, in Imma, whose a and b axes lie at 45° to the cube's."]}, "structure": {"cell": {"a": 5.865, "b": 6.025, "c": 8.57}, "sites": [["Fe", "4c", 0.25, 0.25, 0.25], ["Fe", "4e", 0, 0.25, 0.636], ["Ti", "4a", 0, 0, 0], ["O", "8h", 0, 0.0081, 0.2337], ["O", "8i", 0.2326, 0.25, 0.0031]], "relaxed_in": "PBE", "starting_structure": "a guess, made by putting its elements into the structure of NiFe2O4 from the Materials Project", "before_relaxation": {"space_group": "Imma", "cell": {"a": 6.054, "b": 6.057, "c": 8.507}, "sites": [["Fe", "4c", 0.25, 0.25, 0.25], ["Fe", "4e", 0, 0.25, 0.6225], ["Ti", "4a", 0, 0, 0], ["O", "8h", 0, 0.0135, 0.2477], ["O", "8i", 0.2404, 0.25, 0.0084]]}}, "values": {"volume_Å3_per_atom": 10.81, "density_g_per_cm3": 4.9, "formation_energy_eV_per_atom": -1.819, "band_gap_eV": 0.0, "magnetic_order": "ferrimagnetic", "net_spin_moment_μB_per_formula_unit": 0.13, "largest_atomic_spin_moment_μB": 3.2}, "notes_on_the_results": {"notes": ["Relaxed Fe₂TiO₄: space group Imma, 14 atoms in the primitive cell, 10.81 Å³ per atom, 4.90 g/cm³", "Neighbours: Fe1 has 6 O (4 at 2.07 and 2 at 2.12 Å) [FeO₆ octahedron, angles 84 to 96°]. Fe2 has 4 O (2 at 1.91 and 2 at 1.97 Å) [FeO₄ tetrahedron]. Ti has 6 O (2 at 2.00 and 4 at 2.03 Å) [TiO₆ octahedron, angles 84 to 96°]. O1 has 3 Fe (1 at 1.91 and 2 at 2.07 Å) and 1 Ti at 2.00 Å. O2 has 2 Fe at 1.97 and 2.12 Å and 2 Ti at 2.03 Å. The shortest Fe–Fe distance is 2.93 Å, Fe–Ti 3.00 Å and Ti–Ti 3.01 Å.", "DFT ends in this structure both from the starting structure and from a learned potential's guess.", "Formation energy: −1.819 eV per atom, from ferromagnetic bcc Fe (space group Im-3m), hcp Ti (space group P6_3/mmc) and O₂ molecules.", "Magnetism: ferrimagnetic, with a net moment of 0.13 μB per formula unit (μ₀M = 0.020 T). Spins are parallel out to 2.93 Å, and opposed in all of the Fe1–Fe2 pairs at 3.49 Å and in none of the Fe2–Fe2 pairs at 3.52 Å. The moments within atomic spheres, whose radii are about 0.4 of each atom's shortest bond and so grow with it, are Fe1 −3.20, Fe2 3.12, Ti −0.04 μB.", "This is the lowest state found from 14 collinear starts. On the structure relaxed from parallel spins, rougher runs with fewer k-points give the states these energies in meV per Fe, by the share of pairs that are opposed: this order (none of Fe1–Fe1 at 2.98 Å, all of Fe1–Fe2 at 3.50 Å and all at 3.61 Å), −53; none of Fe1–Fe1 at 2.98 Å, all of Fe1–Fe2 at 3.50 Å and none at 3.61 Å, −37; none of Fe1–Fe1 at 2.98 Å, half of Fe1–Fe2 at 3.50 Å and all at 3.61 Å, −28; all of Fe1–Fe1 at 2.98 Å, half of Fe1–Fe2 at 3.50 Å and half at 3.61 Å, −11.2; parallel, 0. With each relaxed and with the full k-points, this state lies 74 meV per Fe below parallel spins. The list leaves out further states, from −26 up.", "Band gap (PBE): none, so it is a metal. The density of states at the Fermi level, averaged over about 0.1 eV, is 0.95 per eV per atom. Its spin polarisation is 13%, in favour of the minority spin."]}, "run_times": {"this_calculation": ["The learned potential PET-OMat, first guess at the structure, which DFT may not use (14 atoms): 14 s on 4 vCPUs (AMD EPYC).", "PBE single point, 12 runs: from 6 s (14 atoms, 5×5×5 k-mesh, light settings) to 1.9 min (14 atoms, 5×5×5 k-mesh, spin-polarised, light settings) on 4 vCPUs (Intel Xeon), summing to 9.0 min.", "PBE single point, 7 runs (spin-polarised): from 22 s to 2.6 min (both of those: 28 atoms, 64 k-points, light settings) on 16 vCPUs (Intel Xeon), summing to 7.6 min.", "PBE relaxation, 4 runs (spin-polarised): from 29 s (14 atoms, 5×5×5 k-mesh, 6 steps) to 4.1 min (28 atoms, 150 k-points, 7 steps) on 16 vCPUs (Intel Xeon), summing to 8.9 min.", "PBE single point with band energies (14 atoms, 576 k-points, bands at 244 k-points, spin-polarised): 38 s on 16 vCPUs (Intel Xeon).", "Together these used 5.2 vCPU-hours."]}}